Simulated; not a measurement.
{"material": "amorphous In₂Ti₂O₇ on 4H-SiC", "family": "amorphous insulators on GaN and silicon carbide", "design": {"channel": "4H-SiC", "host": "Ti", "guest": "In", "share": 0.5, "nitrogen": 0}, "what": "one periodic stack of amorphous In₂Ti₂O₇ and 4H-SiC(0001), with two interfaces", "formula": "In18Ti18C120H24O75Si120", "method": "Quenched from the melt with the learned potential PET-MAD, and partly relaxed in r²SCAN with the channel's inner planes held. The barriers use this stack's line-up, HSE06 edges for the channel, and dielectric-dependent PBE0 edges for the vibrating glass. The channel is two mirrored halves, whose backs are capped with hydrogen and face each other across a gap.", "check_against_measurements": {"summary": "Barriers for holes were compared with 18 photoemission values from three groups, mostly of simple oxides on GaN. A change of insulator within one group's values was 0.63 eV off, against 1.03 eV for predicting no change, but among the metal oxides alone it was hardly better than predicting no change. Barriers for electrons failed the same check (1.6 eV off, no better than no change), and oxynitrides, the interface's own dipole and the other properties are unchecked.", "properties": {"barrier for holes": {"bar": "missed, with an error in a change of 0.63 eV, where 0.5 was allowed and predicting no change gives 1.03", "least_change_taken_as_resolved": "0.65 eV"}}, "failed": {"barrier for electrons": "an error in a change of 1.63 eV, against a bar of 0.50 and 1.60 for predicting no change"}}, "known_limit": "Against 12 measured cases on GaN and SiC, ten of this method's conduction edges were within about 0.8 eV, as often high as low. MgO's was about 3 eV too low, and that of an oxide of Al and Ti 1.5 eV too high. So a change in the barrier for electrons between insulators was no better than predicting none.", "caveats": ["By our own rule, a cell is partly crystallised if its cations' strongest Bragg peak is over half a perfect crystal's. Glassy ones have 0.15 to 0.4 of it, and some lie between.", "The hybrid's gaps of these glasses can miss those of real films by about 2 eV either way. Silica's is 9.9 eV against a measured 8.9 (Afanas'ev and Stesmans, 2000), and MgO's barriers on GaN are 2.3 eV for holes and 0.1 for electrons, against a measured 1.2 and 2.8 (Supardan and colleagues, 2019)."], "quench_ps": 14.1, "partly_crystallised": false, "strongest_bragg_peak_of_the_cations": 0.322, "barriers_ev": {"electrons": -0.79, "holes": 2.059}, "r2scan_gap_at_one_k_point_ev": 1.51, "largest_force_left_ev_angstrom": 0.034, "structure_from_learned_potential": {"lattice_angstrom": [[9.228, 5.328, 0.0], [-9.228, 5.328, 0.0], [0.0, 0.0, 43.657]], "sites_fractional": [["Si", 0.999, 0.5046, 0.6273], ["Si", 0.1675, 0.8345, 0.6274], ["Si", 0.9996, 0.0037, 0.6279], ["Si", 0.1688, 0.3337, 0.6274], ["Si", 0.3298, 0.6652, 0.627], ["Si", 0.3298, 0.1646, 0.6286], ["Si", 0.4977, 0.5036, 0.6285], ["Si", 0.6661, 0.8345, 0.6294], ["Si", 0.4969, 0.0019, 0.6283], ["Si", 0.6688, 0.3358, 0.6282], ["Si", 0.829, 0.6652, 0.6288], ["Si", 0.8332, 0.1685, 0.6281], ["C", 0.1655, 0.6682, 0.6125], ["C", 0.3318, 0.0014, 0.6129], ["C", 0.1667, 0.1673, 0.6128], ["C", 0.3326, 0.5005, 0.6126], ["C", 0.4986, 0.8347, 0.6145], ["C", 0.4987, 0.334, 0.6154], ["C", 0.6653, 0.6675, 0.6138], ["C", 0.8324, 0.0016, 0.6138], ["C", 0.6658, 0.1676, 0.614], ["C", 0.8322, 0.5018, 0.6129], ["C", 0.9978, 0.8336, 0.6149], ["C", 0.001, 0.3363, 0.6143], ["Si", 0.1664, 0.6669, 0.5698], ["Si", 0.333, 0.0003, 0.57], ["Si", 0.1669, 0.1667, 0.57], ["Si", 0.3333, 0.5, 0.5699], ["Si", 0.4999, 0.8337, 0.5707], ["Si", 0.4996, 0.3334, 0.5709], ["Si", 0.6664, 0.6668, 0.5705], ["Si", 0.833, 0.0001, 0.5705], ["Si", 0.6664, 0.1667, 0.5704], ["Si", 0.833, 0.5005, 0.57], ["Si", 0.9993, 0.8331, 0.5707], ["Si", 0.0003, 0.3339, 0.5705], ["C", 0.1667, 0.5, 0.5557], ["C", 0.3333, 0.8333, 0.5557], ["C", 0.1667, 1.0, 0.5557], ["C", 0.3333, 0.3333, 0.5557], ["C", 0.5, 0.6667, 0.5557], ["C", 0.5, 0.1667, 0.5557], ["C", 0.6667, 0.5, 0.5557], ["C", 0.8333, 0.8333, 0.5557], ["C", 0.6667, 1.0, 0.5557], ["C", 0.8333, 0.3333, 0.5557], ["C", 0.0, 0.6667, 0.5557], ["C", 0.0, 0.1667, 0.5557], ["Si", 0.1667, 0.5, 0.5124], ["Si", 0.3333, 0.8333, 0.5124], ["Si", 0.1667, 1.0, 0.5124], ["Si", 0.3333, 0.3333, 0.5124], ["Si", 0.5, 0.6667, 0.5124], ["Si", 0.5, 0.1667, 0.5124], ["Si", 0.6667, 0.5, 0.5124], ["Si", 0.8333, 0.8333, 0.5124], ["Si", 0.6667, 1.0, 0.5124], ["Si", 0.8333, 0.3333, 0.5124], ["Si", 0.0, 0.6667, 0.5124], ["Si", 0.0, 0.1667, 0.5124], ["C", 0.1667, 0.6667, 0.4979], ["C", 0.3333, 0.0, 0.4979], ["C", 0.1667, 0.1667, 0.4979], ["C", 0.3333, 0.5, 0.4979], ["C", 0.5, 0.8333, 0.4979], ["C", 0.5, 0.3333, 0.4979], ["C", 0.6667, 0.6667, 0.4979], ["C", 0.8333, 0.0, 0.4979], ["C", 0.6667, 0.1667, 0.4979], ["C", 0.8333, 0.5, 0.4979], ["C", 0.0, 0.8333, 0.4979], ["C", 0.0, 0.3333, 0.4979], ["Si", 0.1667, 0.6667, 0.4547], ["Si", 0.3333, 0.0, 0.4547], ["Si", 0.1667, 0.1667, 0.4547], ["Si", 0.3333, 0.5, 0.4547], ["Si", 0.5, 0.8333, 0.4547], ["Si", 0.5, 0.3333, 0.4547], ["Si", 0.6667, 0.6667, 0.4547], ["Si", 0.8333, 0.0, 0.4547], ["Si", 0.6667, 0.1667, 0.4547], ["Si", 0.8333, 0.5, 0.4547], ["Si", 0.0, 0.8333, 0.4547], ["Si", 0.0, 0.3333, 0.4547], ["C", 1.0, 0.5, 0.4404], ["C", 0.1667, 0.8333, 0.4404], ["C", 0.0, 0.0, 0.4404], ["C", 0.1667, 0.3333, 0.4404], ["C", 0.3333, 0.6667, 0.4404], ["C", 0.3333, 0.1667, 0.4404], ["C", 0.5, 0.5, 0.4404], ["C", 0.6667, 0.8333, 0.4404], ["C", 0.5, 1.0, 0.4404], ["C", 0.6667, 0.3333, 0.4404], ["C", 0.8333, 0.6667, 0.4404], ["C", 0.8333, 0.1667, 0.4404], ["Si", 1.0, 0.5, 0.397], ["Si", 0.1667, 0.8333, 0.397], ["Si", 0.0, 0.0, 0.397], ["Si", 0.1667, 0.3333, 0.397], ["Si", 0.3333, 0.6667, 0.397], ["Si", 0.3333, 0.1667, 0.397], ["Si", 0.5, 0.5, 0.397], ["Si", 0.6667, 0.8333, 0.397], ["Si", 0.5, 1.0, 0.397], ["Si", 0.6667, 0.3333, 0.397], ["Si", 0.8333, 0.6667, 0.397], ["Si", 0.8333, 0.1667, 0.397], ["C", 0.1667, 0.6667, 0.3826], ["C", 0.3333, 0.0, 0.3826], ["C", 0.1667, 0.1667, 0.3826], ["C", 0.3333, 0.5, 0.3826], ["C", 0.5, 0.8333, 0.3826], ["C", 0.5, 0.3333, 0.3826], ["C", 0.6667, 0.6667, 0.3826], ["C", 0.8333, 0.0, 0.3826], ["C", 0.6667, 0.1667, 0.3826], ["C", 0.8333, 0.5, 0.3826], ["C", 0.0, 0.8333, 0.3826], ["C", 0.0, 0.3333, 0.3826], ["H", 0.1667, 0.6667, 0.3581], ["H", 0.3333, 0.0, 0.3581], ["H", 0.1667, 0.1667, 0.3581], ["H", 0.3333, 0.5, 0.3581], ["H", 0.5, 0.8333, 0.3581], ["H", 0.5, 0.3333, 0.3581], ["H", 0.6667, 0.6667, 0.3581], ["H", 0.8333, 0.0, 0.3581], ["H", 0.6667, 0.1667, 0.3581], ["H", 0.8333, 0.5, 0.3581], ["H", 0.0, 0.8333, 0.3581], ["H", 0.0, 0.3333, 0.3581], ["Si", 0.9978, 0.4999, 0.0], ["Si", 0.1673, 0.8345, 0.9999], ["Si", 0.999, 0.9991, 0.9995], ["Si", 0.1677, 0.3334, 0.9993], ["Si", 0.3329, 0.664, 0.0003], ["Si", 0.3338, 0.1644, 0.9997], ["Si", 0.4959, 0.4973, 0.9979], ["Si", 0.6687, 0.8355, 0.9992], ["Si", 0.4984, 0.9987, 0.9995], ["Si", 0.6632, 0.3308, 0.9996], ["Si", 0.8356, 0.6681, 0.999], ["Si", 0.8338, 0.1686, 0.9988], ["C", 0.1666, 0.667, 0.0139], ["C", 0.333, 0.9985, 0.0148], ["C", 0.1661, 0.1652, 0.0135], ["C", 0.333, 0.4994, 0.0146], ["C", 0.5002, 0.8324, 0.0137], ["C", 0.4974, 0.3327, 0.0139], ["C", 0.6663, 0.6658, 0.0125], ["C", 0.8341, 0.001, 0.014], ["C", 0.6651, 0.1647, 0.014], ["C", 0.8315, 0.5, 0.0142], ["C", 0.0005, 0.8337, 0.0142], ["C", 0.0006, 0.3344, 0.0138], ["Si", 0.1667, 0.6668, 0.0574], ["Si", 0.3335, 0.9998, 0.0577], ["Si", 0.1666, 0.1664, 0.0572], ["Si", 0.3334, 0.4998, 0.0575], ["Si", 0.5002, 0.8333, 0.0573], ["Si", 0.4993, 0.3334, 0.0572], ["Si", 0.6664, 0.6661, 0.0567], ["Si", 0.8335, 0.0003, 0.0573], ["Si", 0.6663, 0.1661, 0.0572], ["Si", 0.8328, 0.5, 0.0573], ["Si", 0.0001, 0.8334, 0.0575], ["Si", 0.0001, 0.3335, 0.0572], ["C", 0.1667, 0.5, 0.072], ["C", 0.3333, 0.8333, 0.072], ["C", 0.1667, 1.0, 0.072], ["C", 0.3333, 0.3333, 0.072], ["C", 0.5, 0.6667, 0.072], ["C", 0.5, 0.1667, 0.072], ["C", 0.6667, 0.5, 0.072], ["C", 0.8333, 0.8333, 0.072], ["C", 0.6667, 1.0, 0.072], ["C", 0.8333, 0.3333, 0.072], ["C", 0.0, 0.6667, 0.072], ["C", 0.0, 0.1667, 0.072], ["Si", 0.1667, 0.5, 0.1153], ["Si", 0.3333, 0.8333, 0.1153], ["Si", 0.1667, 1.0, 0.1153], ["Si", 0.3333, 0.3333, 0.1153], ["Si", 0.5, 0.6667, 0.1153], ["Si", 0.5, 0.1667, 0.1153], ["Si", 0.6667, 0.5, 0.1153], ["Si", 0.8333, 0.8333, 0.1153], ["Si", 0.6667, 1.0, 0.1153], ["Si", 0.8333, 0.3333, 0.1153], ["Si", 0.0, 0.6667, 0.1153], ["Si", 0.0, 0.1667, 0.1153], ["C", 0.1667, 0.6667, 0.1298], ["C", 0.3333, 0.0, 0.1298], ["C", 0.1667, 0.1667, 0.1298], ["C", 0.3333, 0.5, 0.1298], ["C", 0.5, 0.8333, 0.1298], ["C", 0.5, 0.3333, 0.1298], ["C", 0.6667, 0.6667, 0.1298], ["C", 0.8333, 0.0, 0.1298], ["C", 0.6667, 0.1667, 0.1298], ["C", 0.8333, 0.5, 0.1298], ["C", 0.0, 0.8333, 0.1298], ["C", 0.0, 0.3333, 0.1298], ["Si", 0.1667, 0.6667, 0.173], ["Si", 0.3333, 0.0, 0.173], ["Si", 0.1667, 0.1667, 0.173], ["Si", 0.3333, 0.5, 0.173], ["Si", 0.5, 0.8333, 0.173], ["Si", 0.5, 0.3333, 0.173], ["Si", 0.6667, 0.6667, 0.173], ["Si", 0.8333, 0.0, 0.173], ["Si", 0.6667, 0.1667, 0.173], ["Si", 0.8333, 0.5, 0.173], ["Si", 0.0, 0.8333, 0.173], ["Si", 0.0, 0.3333, 0.173], ["C", 1.0, 0.5, 0.1873], ["C", 0.1667, 0.8333, 0.1873], ["C", 0.0, 0.0, 0.1873], ["C", 0.1667, 0.3333, 0.1873], ["C", 0.3333, 0.6667, 0.1873], ["C", 0.3333, 0.1667, 0.1873], ["C", 0.5, 0.5, 0.1873], ["C", 0.6667, 0.8333, 0.1873], ["C", 0.5, 1.0, 0.1873], ["C", 0.6667, 0.3333, 0.1873], ["C", 0.8333, 0.6667, 0.1873], ["C", 0.8333, 0.1667, 0.1873], ["Si", 1.0, 0.5, 0.2307], ["Si", 0.1667, 0.8333, 0.2307], ["Si", 0.0, 0.0, 0.2307], ["Si", 0.1667, 0.3333, 0.2307], ["Si", 0.3333, 0.6667, 0.2307], ["Si", 0.3333, 0.1667, 0.2307], ["Si", 0.5, 0.5, 0.2307], ["Si", 0.6667, 0.8333, 0.2307], ["Si", 0.5, 1.0, 0.2307], ["Si", 0.6667, 0.3333, 0.2307], ["Si", 0.8333, 0.6667, 0.2307], ["Si", 0.8333, 0.1667, 0.2307], ["C", 0.1667, 0.6667, 0.2451], ["C", 0.3333, 0.0, 0.2451], ["C", 0.1667, 0.1667, 0.2451], ["C", 0.3333, 0.5, 0.2451], ["C", 0.5, 0.8333, 0.2451], ["C", 0.5, 0.3333, 0.2451], ["C", 0.6667, 0.6667, 0.2451], ["C", 0.8333, 0.0, 0.2451], ["C", 0.6667, 0.1667, 0.2451], ["C", 0.8333, 0.5, 0.2451], ["C", 0.0, 0.8333, 0.2451], ["C", 0.0, 0.3333, 0.2451], ["H", 0.1667, 0.6667, 0.2696], ["H", 0.3333, 0.0, 0.2696], ["H", 0.1667, 0.1667, 0.2696], ["H", 0.3333, 0.5, 0.2696], ["H", 0.5, 0.8333, 0.2696], ["H", 0.5, 0.3333, 0.2696], ["H", 0.6667, 0.6667, 0.2696], ["H", 0.8333, 0.0, 0.2696], ["H", 0.6667, 0.1667, 0.2696], ["H", 0.8333, 0.5, 0.2696], ["H", 0.0, 0.8333, 0.2696], ["H", 0.0, 0.3333, 0.2696], ["O", 0.7339, 0.0941, 0.784], ["O", 0.1636, 0.9795, 0.9129], ["In", 0.378, 0.5927, 0.8589], ["In", 0.6662, 0.6901, 0.6975], ["O", 0.5948, 0.2251, 0.776], ["In", 0.7635, 0.4231, 0.8642], ["O", 0.1815, 0.3341, 0.9623], ["Ti", 0.1018, 0.0929, 0.8118], ["O", 0.115, 0.6722, 0.8259], ["O", 0.4678, 0.6245, 0.9044], ["O", 0.2822, 0.2015, 0.8337], ["Ti", 0.8096, 0.4912, 0.6931], ["O", 0.473, 0.1162, 0.7256], ["O", 0.8379, 0.1784, 0.6654], ["O", 0.1864, 0.5322, 0.7119], ["O", 0.9932, 0.5102, 0.9626], ["O", 0.0157, 0.0252, 0.6651], ["O", 0.3132, 0.146, 0.6666], ["O", 0.8547, 0.8482, 0.9074], ["Ti", 0.5688, 0.0543, 0.7572], ["O", 0.6258, 0.5203, 0.7966], ["O", 0.0256, 0.1981, 0.7173], ["O", 0.1619, 0.4441, 0.8552], ["O", 0.9964, 0.5253, 0.6648], ["O", 0.4148, 0.791, 0.8447], ["In", 0.4975, 0.3209, 0.7429], ["O", 0.3348, 0.8337, 0.9119], ["In", 0.0654, 0.4445, 0.8147], ["In", 0.4743, 0.9693, 0.8723], ["Ti", 0.993, 0.8462, 0.9324], ["O", 0.4151, 0.6558, 0.7985], ["O", 0.7243, 0.8319, 0.7916], ["O", 0.8145, 0.6488, 0.6667], ["In", 0.1651, 0.2954, 0.7583], ["O", 0.1746, 0.0134, 0.7157], ["O", 0.9972, 0.6605, 0.7162], ["O", 0.6793, 0.4845, 0.8999], ["Ti", 0.1569, 0.6684, 0.6917], ["Ti", 0.7679, 0.6881, 0.8082], ["O", 0.9502, 0.1588, 0.8924], ["O", 0.6698, 0.4926, 0.7182], ["O", 0.1682, 0.8401, 0.9615], ["Ti", 0.7212, 0.2288, 0.8096], ["O", 0.4509, 0.1179, 0.901], ["In", 0.9761, 0.5493, 0.7579], ["In", 0.8385, 0.0305, 0.9324], ["O", 0.1437, 0.4792, 0.7682], ["O", 0.3056, 0.6414, 0.6641], ["In", 0.1595, 0.6517, 0.9336], ["Ti", 0.5437, 0.8351, 0.8077], ["In", 0.0312, 0.8724, 0.7491], ["Ti", 0.321, 0.4353, 0.9322], ["Ti", 0.0198, 0.3538, 0.8866], ["O", 0.8116, 0.8409, 0.7295], ["Ti", 0.47, 0.358, 0.8185], ["Ti", 0.3265, 0.496, 0.6928], ["In", 0.2814, 0.1382, 0.8785], ["O", 0.4796, 0.9848, 0.9615], ["Ti", 0.8672, 0.2137, 0.7058], ["O", 0.8387, 0.6452, 0.8472], ["In", 0.5021, 0.8084, 0.9328], ["O", 0.1851, 0.7457, 0.7677], ["O", 0.6517, 0.0503, 0.839], ["O", 0.0047, 0.6915, 0.909], ["O", 0.183, 0.8325, 0.6649], ["O", 0.666, 0.7739, 0.8457], ["O", 0.8547, 0.6796, 0.961], ["O", 0.6742, 0.8488, 0.9615], ["O", 0.4371, 0.9446, 0.7945], ["O", 0.3375, 0.144, 0.9624], ["O", 0.839, 0.1748, 0.962], ["In", 0.806, 0.48, 0.936], ["O", 0.6708, 0.8349, 0.666], ["O", 0.6902, 0.3521, 0.6655], ["O", 0.8688, 0.3986, 0.7911], ["O", 0.1684, 0.4746, 0.9133], ["O", 0.0838, 0.252, 0.8041], ["O", 0.7251, 0.0684, 0.7275], ["O", 0.2568, 0.942, 0.8522], ["O", 0.4873, 0.517, 0.666], ["O", 0.9865, 0.0377, 0.7689], ["O", 0.6569, 0.3271, 0.9631], ["O", 0.5946, 0.2896, 0.8337], ["O", 0.311, 0.8262, 0.7127], ["O", 0.8886, 0.4025, 0.9005], ["In", 0.3391, 0.676, 0.7527], ["Ti", 0.347, 0.0167, 0.9359], ["O", 0.9003, 0.7012, 0.7789], ["O", 0.4617, 0.619, 0.7203], ["O", 0.4811, 0.0121, 0.6654], ["O", 0.8751, 0.3219, 0.8447], ["O", 0.8595, 0.3748, 0.7188], ["Ti", 0.1539, 0.1487, 0.6921], ["In", 0.0592, 0.7612, 0.8634], ["In", 0.7972, 0.9967, 0.8607], ["O", 0.9747, 0.9869, 0.8401], ["O", 0.4776, 0.4916, 0.9607], ["O", 0.3628, 0.3116, 0.7782], ["O", 0.3031, 0.3093, 0.9049], ["O", 0.3056, 0.3248, 0.717], ["In", 0.6729, 0.6609, 0.8849], ["O", 0.9881, 0.9846, 0.9614], ["O", 0.1647, 0.9642, 0.7921], ["O", 0.4805, 0.4748, 0.8486], ["Ti", 0.3482, 0.9963, 0.6943], ["Ti", 0.2404, 0.8504, 0.8048], ["Ti", 0.7855, 0.9524, 0.7572], ["O", 0.1859, 0.3283, 0.6649], ["O", 0.6528, 0.9567, 0.9005], ["O", 0.5512, 0.8631, 0.7584], ["O", 0.3301, 0.6581, 0.9622]]}, "structure_after_r2scan": {"lattice_angstrom": [[9.228, 5.328, 0.0], [-9.228, 5.328, 0.0], [0.0, 0.0, 43.657]], "sites_fractional": [["Si", 0.9992, 0.5036, 0.6271], ["Si", 0.1684, 0.8341, 0.6273], ["Si", 0.9998, 0.003, 0.6279], ["Si", 0.1694, 0.3329, 0.6273], ["Si", 0.3304, 0.6644, 0.6267], ["Si", 0.3307, 0.164, 0.6284], ["Si", 0.4987, 0.5034, 0.6282], ["Si", 0.6669, 0.834, 0.6295], ["Si", 0.4977, 0.0013, 0.6282], ["Si", 0.6691, 0.3348, 0.6281], ["Si", 0.8297, 0.6645, 0.6287], ["Si", 0.8338, 0.1679, 0.628], ["C", 0.166, 0.6677, 0.6126], ["C", 0.3326, 0.0009, 0.6129], ["C", 0.1671, 0.1665, 0.6129], ["C", 0.333, 0.4999, 0.6126], ["C", 0.4993, 0.8341, 0.6146], ["C", 0.4993, 0.3336, 0.6154], ["C", 0.6662, 0.6674, 0.6138], ["C", 0.8328, 0.0011, 0.614], ["C", 0.6664, 0.1669, 0.6141], ["C", 0.8325, 0.501, 0.6129], ["C", 0.9986, 0.8332, 0.6151], ["C", 0.0016, 0.3356, 0.6144], ["Si", 0.1665, 0.6668, 0.5697], ["Si", 0.3331, 0.0001, 0.57], ["Si", 0.1669, 0.1665, 0.57], ["Si", 0.3334, 0.4998, 0.5698], ["Si", 0.5, 0.8335, 0.5707], ["Si", 0.4997, 0.3333, 0.5708], ["Si", 0.6666, 0.6667, 0.5705], ["Si", 0.833, 0.0, 0.5705], ["Si", 0.6665, 0.1665, 0.5704], ["Si", 0.833, 0.5003, 0.57], ["Si", 0.9994, 0.8331, 0.5707], ["Si", 0.0004, 0.3338, 0.5704], ["C", 0.1667, 0.5, 0.5557], ["C", 0.3333, 0.8333, 0.5557], ["C", 0.1667, 1.0, 0.5557], ["C", 0.3333, 0.3333, 0.5557], ["C", 0.5, 0.6667, 0.5557], ["C", 0.5, 0.1667, 0.5557], ["C", 0.6667, 0.5, 0.5557], ["C", 0.8333, 0.8333, 0.5557], ["C", 0.6667, 1.0, 0.5557], ["C", 0.8333, 0.3333, 0.5557], ["C", 0.0, 0.6667, 0.5557], ["C", 0.0, 0.1667, 0.5557], ["Si", 0.1667, 0.5, 0.5124], ["Si", 0.3333, 0.8333, 0.5124], ["Si", 0.1667, 1.0, 0.5124], ["Si", 0.3333, 0.3333, 0.5124], ["Si", 0.5, 0.6667, 0.5124], ["Si", 0.5, 0.1667, 0.5124], ["Si", 0.6667, 0.5, 0.5124], ["Si", 0.8333, 0.8333, 0.5124], ["Si", 0.6667, 1.0, 0.5124], ["Si", 0.8333, 0.3333, 0.5124], ["Si", 0.0, 0.6667, 0.5124], ["Si", 0.0, 0.1667, 0.5124], ["C", 0.1667, 0.6667, 0.4979], ["C", 0.3333, 0.0, 0.4979], ["C", 0.1667, 0.1667, 0.4979], ["C", 0.3333, 0.5, 0.4979], ["C", 0.5, 0.8333, 0.4979], ["C", 0.5, 0.3333, 0.4979], ["C", 0.6667, 0.6667, 0.4979], ["C", 0.8333, 0.0, 0.4979], ["C", 0.6667, 0.1667, 0.4979], ["C", 0.8333, 0.5, 0.4979], ["C", 0.0, 0.8333, 0.4979], ["C", 0.0, 0.3333, 0.4979], ["Si", 0.1667, 0.6667, 0.4547], ["Si", 0.3333, 0.0, 0.4547], ["Si", 0.1667, 0.1667, 0.4547], ["Si", 0.3333, 0.5, 0.4547], ["Si", 0.5, 0.8333, 0.4547], ["Si", 0.5, 0.3333, 0.4547], ["Si", 0.6667, 0.6667, 0.4547], ["Si", 0.8333, 0.0, 0.4547], ["Si", 0.6667, 0.1667, 0.4547], ["Si", 0.8333, 0.5, 0.4547], ["Si", 0.0, 0.8333, 0.4547], ["Si", 0.0, 0.3333, 0.4547], ["C", 1.0, 0.5, 0.4404], ["C", 0.1667, 0.8333, 0.4404], ["C", 0.0, 0.0, 0.4404], ["C", 0.1667, 0.3333, 0.4404], ["C", 0.3333, 0.6667, 0.4404], ["C", 0.3333, 0.1667, 0.4404], ["C", 0.5, 0.5, 0.4404], ["C", 0.6667, 0.8333, 0.4404], ["C", 0.5, 1.0, 0.4404], ["C", 0.6667, 0.3333, 0.4404], ["C", 0.8333, 0.6667, 0.4404], ["C", 0.8333, 0.1667, 0.4404], ["Si", 1.0, 0.5, 0.397], ["Si", 0.1667, 0.8333, 0.397], ["Si", 0.0, 0.0, 0.397], ["Si", 0.1667, 0.3333, 0.397], ["Si", 0.3333, 0.6667, 0.397], ["Si", 0.3333, 0.1667, 0.397], ["Si", 0.5, 0.5, 0.397], ["Si", 0.6667, 0.8333, 0.397], ["Si", 0.5, 1.0, 0.397], ["Si", 0.6667, 0.3333, 0.397], ["Si", 0.8333, 0.6667, 0.397], ["Si", 0.8333, 0.1667, 0.397], ["C", 0.1667, 0.6667, 0.3826], ["C", 0.3333, 0.0, 0.3826], ["C", 0.1667, 0.1667, 0.3826], ["C", 0.3333, 0.5, 0.3826], ["C", 0.5, 0.8333, 0.3826], ["C", 0.5, 0.3333, 0.3826], ["C", 0.6667, 0.6667, 0.3826], ["C", 0.8333, 0.0, 0.3826], ["C", 0.6667, 0.1667, 0.3826], ["C", 0.8333, 0.5, 0.3826], ["C", 0.0, 0.8333, 0.3826], ["C", 0.0, 0.3333, 0.3826], ["H", 0.1667, 0.6667, 0.3581], ["H", 0.3333, 0.0, 0.3581], ["H", 0.1667, 0.1667, 0.3581], ["H", 0.3333, 0.5, 0.3581], ["H", 0.5, 0.8333, 0.3581], ["H", 0.5, 0.3333, 0.3581], ["H", 0.6667, 0.6667, 0.3581], ["H", 0.8333, 0.0, 0.3581], ["H", 0.6667, 0.1667, 0.3581], ["H", 0.8333, 0.5, 0.3581], ["H", 0.0, 0.8333, 0.3581], ["H", 0.0, 0.3333, 0.3581], ["Si", 0.9983, 0.4988, 0.0002], ["Si", 0.1678, 0.834, 0.0002], ["Si", 0.9994, 0.9982, 0.9999], ["Si", 0.1677, 0.3328, 0.9996], ["Si", 0.3335, 0.663, 0.0006], ["Si", 0.3344, 0.1639, 0.0001], ["Si", 0.4966, 0.4964, 0.9988], ["Si", 0.6692, 0.835, 0.9996], ["Si", 0.4988, 0.9981, 1.0], ["Si", 0.664, 0.3303, 0.9997], ["Si", 0.8361, 0.6673, 0.9992], ["Si", 0.8341, 0.1677, 0.9991], ["C", 0.1672, 0.6664, 0.0138], ["C", 0.3334, 0.9982, 0.0149], ["C", 0.1667, 0.1648, 0.0134], ["C", 0.3332, 0.4984, 0.0148], ["C", 0.5005, 0.8318, 0.0138], ["C", 0.4983, 0.332, 0.0141], ["C", 0.6669, 0.6654, 0.0126], ["C", 0.8347, 0.0005, 0.0142], ["C", 0.6658, 0.1643, 0.014], ["C", 0.8321, 0.4993, 0.0141], ["C", 0.001, 0.8331, 0.0142], ["C", 0.001, 0.3336, 0.0139], ["Si", 0.1667, 0.6666, 0.0575], ["Si", 0.3334, 0.9997, 0.0578], ["Si", 0.1666, 0.1663, 0.0573], ["Si", 0.3332, 0.4995, 0.0577], ["Si", 0.5002, 0.8331, 0.0574], ["Si", 0.4994, 0.3331, 0.0574], ["Si", 0.6666, 0.6661, 0.0569], ["Si", 0.8336, 0.0002, 0.0574], ["Si", 0.6663, 0.166, 0.0573], ["Si", 0.8328, 0.4998, 0.0574], ["Si", 0.0001, 0.8332, 0.0576], ["Si", 0.0002, 0.3334, 0.0573], ["C", 0.1667, 0.5, 0.072], ["C", 0.3333, 0.8333, 0.072], ["C", 0.1667, 1.0, 0.072], ["C", 0.3333, 0.3333, 0.072], ["C", 0.5, 0.6667, 0.072], ["C", 0.5, 0.1667, 0.072], ["C", 0.6667, 0.5, 0.072], ["C", 0.8333, 0.8333, 0.072], ["C", 0.6667, 1.0, 0.072], ["C", 0.8333, 0.3333, 0.072], ["C", 0.0, 0.6667, 0.072], ["C", 0.0, 0.1667, 0.072], ["Si", 0.1667, 0.5, 0.1153], ["Si", 0.3333, 0.8333, 0.1153], ["Si", 0.1667, 1.0, 0.1153], ["Si", 0.3333, 0.3333, 0.1153], ["Si", 0.5, 0.6667, 0.1153], ["Si", 0.5, 0.1667, 0.1153], ["Si", 0.6667, 0.5, 0.1153], ["Si", 0.8333, 0.8333, 0.1153], ["Si", 0.6667, 1.0, 0.1153], ["Si", 0.8333, 0.3333, 0.1153], ["Si", 0.0, 0.6667, 0.1153], ["Si", 0.0, 0.1667, 0.1153], ["C", 0.1667, 0.6667, 0.1298], ["C", 0.3333, 0.0, 0.1298], ["C", 0.1667, 0.1667, 0.1298], ["C", 0.3333, 0.5, 0.1298], ["C", 0.5, 0.8333, 0.1298], ["C", 0.5, 0.3333, 0.1298], ["C", 0.6667, 0.6667, 0.1298], ["C", 0.8333, 0.0, 0.1298], ["C", 0.6667, 0.1667, 0.1298], ["C", 0.8333, 0.5, 0.1298], ["C", 0.0, 0.8333, 0.1298], ["C", 0.0, 0.3333, 0.1298], ["Si", 0.1667, 0.6667, 0.173], ["Si", 0.3333, 0.0, 0.173], ["Si", 0.1667, 0.1667, 0.173], ["Si", 0.3333, 0.5, 0.173], ["Si", 0.5, 0.8333, 0.173], ["Si", 0.5, 0.3333, 0.173], ["Si", 0.6667, 0.6667, 0.173], ["Si", 0.8333, 0.0, 0.173], ["Si", 0.6667, 0.1667, 0.173], ["Si", 0.8333, 0.5, 0.173], ["Si", 0.0, 0.8333, 0.173], ["Si", 0.0, 0.3333, 0.173], ["C", 1.0, 0.5, 0.1873], ["C", 0.1667, 0.8333, 0.1873], ["C", 0.0, 0.0, 0.1873], ["C", 0.1667, 0.3333, 0.1873], ["C", 0.3333, 0.6667, 0.1873], ["C", 0.3333, 0.1667, 0.1873], ["C", 0.5, 0.5, 0.1873], ["C", 0.6667, 0.8333, 0.1873], ["C", 0.5, 1.0, 0.1873], ["C", 0.6667, 0.3333, 0.1873], ["C", 0.8333, 0.6667, 0.1873], ["C", 0.8333, 0.1667, 0.1873], ["Si", 1.0, 0.5, 0.2307], ["Si", 0.1667, 0.8333, 0.2307], ["Si", 0.0, 0.0, 0.2307], ["Si", 0.1667, 0.3333, 0.2307], ["Si", 0.3333, 0.6667, 0.2307], ["Si", 0.3333, 0.1667, 0.2307], ["Si", 0.5, 0.5, 0.2307], ["Si", 0.6667, 0.8333, 0.2307], ["Si", 0.5, 1.0, 0.2307], ["Si", 0.6667, 0.3333, 0.2307], ["Si", 0.8333, 0.6667, 0.2307], ["Si", 0.8333, 0.1667, 0.2307], ["C", 0.1667, 0.6667, 0.2451], ["C", 0.3333, 0.0, 0.2451], ["C", 0.1667, 0.1667, 0.2451], ["C", 0.3333, 0.5, 0.2451], ["C", 0.5, 0.8333, 0.2451], ["C", 0.5, 0.3333, 0.2451], ["C", 0.6667, 0.6667, 0.2451], ["C", 0.8333, 0.0, 0.2451], ["C", 0.6667, 0.1667, 0.2451], ["C", 0.8333, 0.5, 0.2451], ["C", 0.0, 0.8333, 0.2451], ["C", 0.0, 0.3333, 0.2451], ["H", 0.1667, 0.6667, 0.2696], ["H", 0.3333, 0.0, 0.2696], ["H", 0.1667, 0.1667, 0.2696], ["H", 0.3333, 0.5, 0.2696], ["H", 0.5, 0.8333, 0.2696], ["H", 0.5, 0.3333, 0.2696], ["H", 0.6667, 0.6667, 0.2696], ["H", 0.8333, 0.0, 0.2696], ["H", 0.6667, 0.1667, 0.2696], ["H", 0.8333, 0.5, 0.2696], ["H", 0.0, 0.8333, 0.2696], ["H", 0.0, 0.3333, 0.2696], ["O", 0.7375, 0.0936, 0.7842], ["O", 0.1655, 0.9786, 0.9127], ["In", 0.3629, 0.5755, 0.8653], ["In", 0.6683, 0.689, 0.6973], ["O", 0.5934, 0.2185, 0.7769], ["In", 0.7691, 0.4227, 0.8642], ["O", 0.1803, 0.3354, 0.9623], ["Ti", 0.1076, 0.0967, 0.8114], ["O", 0.1271, 0.6725, 0.8272], ["O", 0.4787, 0.6253, 0.9068], ["O", 0.2859, 0.2036, 0.8345], ["Ti", 0.8096, 0.4882, 0.6924], ["O", 0.4762, 0.114, 0.7256], ["O", 0.84, 0.1778, 0.6655], ["O", 0.1882, 0.5316, 0.7118], ["O", 0.9949, 0.5078, 0.9626], ["O", 0.0159, 0.0244, 0.6654], ["O", 0.3142, 0.1447, 0.6667], ["O", 0.8577, 0.8462, 0.9078], ["Ti", 0.5771, 0.0537, 0.7564], ["O", 0.6331, 0.5216, 0.7984], ["O", 0.0304, 0.1983, 0.7176], ["O", 0.1578, 0.4273, 0.8542], ["O", 0.9966, 0.5238, 0.6647], ["O", 0.432, 0.78, 0.8478], ["In", 0.4985, 0.3177, 0.7426], ["O", 0.3376, 0.8325, 0.9119], ["In", 0.0685, 0.4451, 0.8142], ["In", 0.4749, 0.9664, 0.8723], ["Ti", 0.9948, 0.8447, 0.9328], ["O", 0.41, 0.65, 0.797], ["O", 0.7183, 0.8235, 0.7909], ["O", 0.8156, 0.6464, 0.6668], ["In", 0.1756, 0.3055, 0.7574], ["O", 0.1777, 0.014, 0.716], ["O", 0.9991, 0.6576, 0.7159], ["O", 0.6847, 0.4844, 0.8998], ["Ti", 0.1563, 0.6663, 0.6911], ["Ti", 0.774, 0.6907, 0.8091], ["O", 0.9535, 0.1575, 0.8933], ["O", 0.6729, 0.4905, 0.7186], ["O", 0.1702, 0.8399, 0.9615], ["Ti", 0.7196, 0.2256, 0.8096], ["O", 0.4519, 0.116, 0.9014], ["In", 0.9743, 0.5476, 0.7579], ["In", 0.8408, 0.0288, 0.9332], ["O", 0.1437, 0.4825, 0.7677], ["O", 0.3065, 0.6406, 0.664], ["In", 0.1622, 0.65, 0.9341], ["Ti", 0.5381, 0.8203, 0.8091], ["In", 0.0339, 0.8715, 0.7491], ["Ti", 0.3249, 0.436, 0.9337], ["Ti", 0.0186, 0.3492, 0.8864], ["O", 0.814, 0.8371, 0.7294], ["Ti", 0.4731, 0.3611, 0.8194], ["Ti", 0.3295, 0.4978, 0.6918], ["In", 0.2863, 0.1407, 0.879], ["O", 0.479, 0.983, 0.9619], ["Ti", 0.8727, 0.2143, 0.7056], ["O", 0.8488, 0.6455, 0.8473], ["In", 0.505, 0.8098, 0.9334], ["O", 0.1835, 0.7467, 0.7679], ["O", 0.6543, 0.0544, 0.8399], ["O", 0.008, 0.6895, 0.9095], ["O", 0.1846, 0.8325, 0.665], ["O", 0.6863, 0.7771, 0.845], ["O", 0.8569, 0.6784, 0.9611], ["O", 0.6758, 0.8488, 0.9619], ["O", 0.4369, 0.936, 0.7967], ["O", 0.338, 0.1441, 0.9625], ["O", 0.8396, 0.1735, 0.9623], ["In", 0.8078, 0.4784, 0.9364], ["O", 0.6724, 0.8344, 0.6662], ["O", 0.6898, 0.3486, 0.6656], ["O", 0.8688, 0.3988, 0.792], ["O", 0.1811, 0.4846, 0.9107], ["O", 0.0911, 0.2554, 0.8021], ["O", 0.7322, 0.0694, 0.7279], ["O", 0.2633, 0.9402, 0.8519], ["O", 0.4891, 0.5169, 0.6659], ["O", 0.9821, 0.0299, 0.7696], ["O", 0.6571, 0.3262, 0.9631], ["O", 0.5965, 0.2918, 0.8344], ["O", 0.3103, 0.8241, 0.7128], ["O", 0.8897, 0.3969, 0.9013], ["In", 0.3384, 0.6808, 0.7513], ["Ti", 0.3486, 0.017, 0.9366], ["O", 0.9048, 0.7018, 0.7793], ["O", 0.4625, 0.6187, 0.7199], ["O", 0.4831, 0.0114, 0.6655], ["O", 0.8812, 0.3212, 0.8453], ["O", 0.8606, 0.3724, 0.7188], ["Ti", 0.156, 0.1467, 0.6917], ["In", 0.0672, 0.7604, 0.8642], ["In", 0.7998, 0.9979, 0.8609], ["O", 0.9815, 0.9967, 0.8401], ["O", 0.4784, 0.4885, 0.9615], ["O", 0.3703, 0.3153, 0.7787], ["O", 0.3072, 0.3127, 0.9053], ["O", 0.31, 0.3252, 0.7171], ["In", 0.6763, 0.6595, 0.8844], ["O", 0.99, 0.9827, 0.9617], ["O", 0.169, 0.9685, 0.7923], ["O", 0.4819, 0.4786, 0.8496], ["Ti", 0.3497, 0.9947, 0.6938], ["Ti", 0.2422, 0.8515, 0.8047], ["Ti", 0.7876, 0.9485, 0.7574], ["O", 0.1881, 0.3279, 0.665], ["O", 0.657, 0.9564, 0.9008], ["O", 0.55, 0.8643, 0.7579], ["O", 0.3323, 0.6551, 0.9624]]}, "definitions": "The barrier for holes is the channel's valence edge less the insulator's, and that for electrons is the insulator's conduction edge less the channel's. By our own rule, the glass's valence edge passes over one filled level for every 20 anions, which in oxides usually puts it 0.2 to 0.7 eV under the highest, and with nitrogen can put it further. Its conduction edge passes over up to as many empty levels that are spread over fewer than ten atoms.", "run_times": ["r²SCAN and HSE06 on the channel's crystal (8 atoms): 8 s on 16 vCPUs (Intel Xeon).", "melt, quench and vibrations of the glass with PET-MAD, 6 runs (110 atoms): 2,303 to 4,123 s each on 4 vCPUs (AMD EPYC).", "r²SCAN relaxation of the glass in the DFT code, 6 runs (110 atoms): 194 to 642 s each on 16 vCPUs (AMD EPYC).", "levels of the glass in the DFT code, once with HSE06 and twice with dielectric-dependent PBE0, 6 runs (110 atoms): 297 to 494 s each on 16 vCPUs (AMD EPYC).", "melt and quench of the insulator on the channel with PET-MAD, 10 runs (279 atoms): 996 to 2,407 s each on 16 vCPUs (AMD EPYC, Intel Xeon).", "r²SCAN relaxation of the stack in the DFT code, 10 runs (375 atoms): 235 to 937 s each on 16 vCPUs (Intel Xeon)."]}